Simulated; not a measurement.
{"subject": "Diffusion of one Au adatom at an A step (with a square microfacet) of Pt(111)", "series": ["Adatoms at an A step (with a square microfacet) of Pt(111), in which the adatom changes", "Au adatoms at an A step (with a square microfacet) of metals' close-packed faces, in which the substrate's metal changes"], "substrate": "The cell has Pt₈₀ and one adatom, in 11.08 × 11.42 Å at 90°, and is 24.5 Å high. It was cut from the fcc crystal (a = 3.918 Å in PBEsol), with close-packed rows along x, and its lowest 40 atoms are held. The slab is the vicinal (3 2 2) face, whose straight steps have no kinks and lie only four or five rows apart. The clean slab was relaxed in each semilocal method, also from one random shake, which found nothing lower by over 0.02 eV. No other reconstruction was tried, whatever the real face does.", "method": {"PBEsol": "Plane-wave PAW in the DFT code, with a cutoff of 420 eV (the middle of a smooth one), 3 × 3 k-points centred on Γ, Gaussian smearing of 0.15 eV extrapolated to zero, and a dipole correction. Sites and saddles were run without spin, unless a test of each found a lower magnetic state. Each site and saddle is converged to 0.03 eV/Å on DFT's own forces, and each saddle's DFT curvature along its path is negative or nearly zero, unless a doubt says otherwise. Forces had an SCF tolerance of 1e-6 eV an atom, which is looser than the default. Each energy had the default, and the program's search for lower electronic states. In a magnetic slab that search keeps the order of the slab's moments.", "r²SCAN+rVV10": "Converged in the same way at its own lattice constant (+0.2%), with a cutoff of 570 eV. Its points began at PBEsol's, and it had no search of its own for other sites or paths.", "RPBE": "Converged in the same way at its own lattice constant (+1.9%), with a cutoff of 420 eV. Its points began at PBEsol's, and it had no search of its own for other sites or paths.", "search": "The learned potential PET-MAD-S v1.6.0 and then PET-OMAD-S v1.0.0, corrected to this case's 33 PBEsol points, proposed the structures. From 19 unlike places it found 7 sites and traced 4 paths between sites, and 3 exchanges with one surface atom, of which DFT followed the lowest if it came within about 0.6 eV of the hops. Every energy here is DFT's, but which sites a saddle joins, and the stability of each point in other directions, rest on that corrected potential.", "left_out": "The energies have no zero-point or thermal part, and no spin–orbit coupling. The cell is neutral, and the surface has no defects but those named."}, "known_errors": ["Against 5 measured barriers along steps, r²SCAN+rVV10's median error is 35% (0.27 eV), and against 10 measured Ehrlich–Schwoebel barriers it is 0.15 eV (120% of their mean size), with 0.68 eV the worst. PBEsol's are 39% and 136%, and RPBE's 30% and 98%. Always guessing the median measured value would err by 18% and 0.05 eV (44%), so both miss our marks. It was noticed afterwards that one measured descent probably counts from a trap at the step's brink. Counted so, r²SCAN+rVV10's median error falls to 0.10 eV (85%), which still misses. Real steps have kinks, at which descent can be easier. On flat faces, mostly of metals, r²SCAN+rVV10's barriers have a median error of 26% against 87 measurements, which misses our mark of 20%.", "Against 26 measured adsorption energies of metal atoms, nearly all on metals, r²SCAN+rVV10's median error is 26% (0.53 eV; always guessing the measured median gives 15%), and it binds too strongly in 21. That misses our mark of 10%.", "A harder search from other starts, begun on another potential, was made for 7 random cases of this sort (1 slower one had not ended, and may do worse). It changed none of 27 barriers by over 0.03 eV, and 1 more had a value in only one of the searches. Rearranged structures are only met by chance, and it met one over 0.1 eV below the usual search's lowest in none of those cases.", "In 4 random cases at steps, one more layer with a finer k-mesh and more vacuum changed barriers by a mean of 0.02 eV (4% of their mean size) and at most 0.05 eV, and adsorption energies by a mean of 0.01 eV (1% or less of their mean size) and at most 0.01 eV. It changed one case's Ehrlich–Schwoebel barriers by more, from +0.09 to -0.06 eV by a hop, and from -0.07 to -0.16 by exchange. Wider terraces weren't tried. "], "meanings": "An adsorption energy is from the clean slab and the free atom, and is negative where the atom binds. The terrace's hop runs along the step, between the first and second rows behind the edge's own. A barrier for descending counts from the lowest site at the brink, or from the terrace's if the brink has none. An Ehrlich–Schwoebel barrier is the descent's saddle less that of the terrace's hop. In an exchange the adatom takes the place of an atom of the edge, and pushes it out to the step's foot. Exchange on the terrace and along the foot isn't covered, though on some (100) faces it is the terrace's easier move.", "doubts": ["Some of these results are doubtful; see the notes after them."], "energies_eV": {"barrier for hopping on the terrace": {"PBEsol": 0.186, "r²SCAN+rVV10": 0.184, "RPBE": 0.144}, "barrier for hopping along the step's foot": {"PBEsol": 0.561, "r²SCAN+rVV10": 0.508, "RPBE": 0.434}, "barrier for descending by a hop": {"PBEsol": 0.182, "r²SCAN+rVV10": 0.155, "RPBE": 0.139}, "Ehrlich–Schwoebel barrier, by a hop": {"PBEsol": -0.223, "r²SCAN+rVV10": -0.197, "RPBE": -0.238}, "barrier for descending by exchange": {"PBEsol": 0.681, "r²SCAN+rVV10": 0.647, "RPBE": 0.639}, "Ehrlich–Schwoebel barrier, by exchange": {"PBEsol": 0.277, "r²SCAN+rVV10": 0.295, "RPBE": 0.262}, "energy at the step's foot, from the terrace": {"PBEsol": -0.856, "RPBE": -0.575}, "adsorption energy at the step's foot": {"PBEsol": -3.948, "r²SCAN+rVV10": -4.021, "RPBE": -2.753}}, "agreement_between_methods": ["The barrier for hopping along the step's foot spans 0.127 eV among these 3 methods, or 25% of their mean size.", "The adsorption energy at the step's foot spans 1.268 eV among these 3 methods, or 35% of their mean size.", "Of descent by a hop and descent by exchange, descent by a hop is lower in PBEsol, r²SCAN+rVV10 and RPBE.", "They agree on the sign of each energy that more than one of them gives."], "rates_per_second": {"about": "At 25, 100, 250 and 400 °C, for crossing one copy of that saddle from the site that its barrier counts from, by transition-state theory with no tunnelling or recrossing. Every method takes PBEsol's prefactors, which treat the adatom alone, on a held slab, as a quantum harmonic oscillator. The prefactors haven't been checked against measurements, and an error of 0.1 eV in a barrier changes a rate 49-fold at 25 °C and 5.6-fold at 400 °C.", "hopping on the terrace": {"prefactor": "1.4e12, 1.4e12, 1.4e12, 1.4e12 (from vibrations of 1.6, 1.8 and 3.7 THz at the site, and 2.1 and 3.7 THz across the saddle)", "note": "The barrier is under 3 kT from 400 °C in RPBE. The motion is then no longer by separate hops, and the rate is only a scale.", "PBEsol": "9.8e8, 4.2e9, 2.2e10, 5.5e10", "r²SCAN+rVV10": "1.1e9, 4.5e9, 2.3e10, 5.7e10", "RPBE": "5.0e9, 1.5e10, 5.6e10, 1.1e11", "fastest_over_slowest": "5.1, 3.7, 2.5, 2.1"}, "hopping along the step's foot": {"prefactor": "2.8e12, 2.8e12, 2.8e12, 2.8e12 (from vibrations of 2.2, 2.6 and 3.3 THz at the site, and 1.9 and 3.7 THz across the saddle)", "PBEsol": "9.2e2, 7.4e4, 1.1e7, 1.8e8", "r²SCAN+rVV10": "7.2e3, 3.8e5, 3.6e7, 4.4e8", "RPBE": "1.3e5, 3.8e6, 1.8e8, 1.6e9", "fastest_over_slowest": "1.4e2, 52, 17, 8.9"}, "descending by a hop": {"prefactor": "1.0e12, 1.0e12, 1.0e12, 1.0e12 (from vibrations of 1.3, 1.9 and 3.7 THz at the site, and 2.5 and 3.7 THz across the saddle)", "note": "The barrier is under 3 kT from 400 °C in r²SCAN+rVV10 and RPBE. The motion is then no longer by separate hops, and the rate is only a scale.", "PBEsol": "8.7e8, 3.6e9, 1.8e10, 4.5e10", "r²SCAN+rVV10": "2.5e9, 8.4e9, 3.3e10, 7.2e10", "RPBE": "4.6e9, 1.4e10, 4.8e10, 9.5e10", "fastest_over_slowest": "5.3, 3.8, 2.6, 2.1"}, "descending by exchange": {"prefactor": "1.4e12, 1.4e12, 1.4e12, 1.4e12 (assumed to be that for hopping on the terrace, so these rates may be tenfold off or more)", "PBEsol": "4.2e0, 8.7e2, 3.8e5, 1.1e7", "r²SCAN+rVV10": "1.6e1, 2.5e3, 8.0e5, 2.0e7", "RPBE": "2.2e1, 3.2e3, 9.5e5, 2.2e7", "fastest_over_slowest": "5.1, 3.7, 2.5, 2.1"}}, "sites_and_saddles_in_PBEsol": {"terrace site": {"nearest_neighbours_A": "2 Pt at 2.65, 1 Pt at 2.67", "distance_beyond_the_edge's_row_A": -3.86, "height_over_the_edge's_row_A": 2.22, "most_displaced_atom_of_the_slab": "Pt, by 0.10 Å", "adatom's_Bader_charge_e": 0.03, "adatom's_Hirshfeld_moment_muB": 0.0, "change_in_the_work_function_eV": -0.34, "atoms_around_the_adatom_A": "Au 0.00 0.00 0.00; Pt -1.45 0.33 -2.19; Pt 1.45 0.33 -2.19; Pt 0.00 -2.04 -1.72; Pt 0.00 2.61 -2.62; Pt 2.79 -1.98 -1.74; Pt -2.79 -1.98 -1.74"}, "saddle on the terrace": {"energy_over_the_terrace_site_eV": 0.186, "nearest_neighbours_A": "2 Pt at 2.60", "distance_beyond_the_edge's_row_A": -3.38, "height_over_the_edge's_row_A": 2.27, "most_displaced_atom_of_the_slab": "Pt, by 0.13 Å", "adatom's_Bader_charge_e": 0.03, "adatom's_Hirshfeld_moment_muB": 0.0, "change_in_the_work_function_eV": -0.33, "adatom's_rough_share_of_the_motion_along_the_path": 0.94, "atoms_around_the_adatom_A": "Au 0.00 0.00 0.00; Pt -0.77 -1.59 -1.91; Pt 0.71 0.82 -2.37; Pt 2.04 -1.48 -1.83; Pt -2.12 0.78 -2.29; Pt 0.67 -3.82 -1.54; Pt -0.73 3.08 -2.76"}, "site at the brink": {"energy_over_the_terrace_site_eV": -0.218, "nearest_neighbours_A": "2 Pt at 2.63, 1 Pt at 2.73", "distance_beyond_the_edge's_row_A": -0.42, "height_over_the_edge's_row_A": 2.14, "most_displaced_atom_of_the_slab": "Pt, by 0.09 Å", "adatom's_Bader_charge_e": -0.02, "adatom's_Hirshfeld_moment_muB": 0.0, "change_in_the_work_function_eV": -0.3, "atoms_around_the_adatom_A": "Au 0.00 0.00 0.00; Pt -1.47 -0.88 -2.00; Pt 1.47 -0.88 -2.00; Pt 0.00 1.45 -2.31; Pt -2.79 1.46 -2.34; Pt 2.79 1.46 -2.34"}, "saddle of the descent by a hop": {"energy_over_the_terrace_site_eV": -0.037, "nearest_neighbours_A": "2 Pt at 2.57", "distance_beyond_the_edge's_row_A": 1.5, "height_over_the_edge's_row_A": 1.55, "most_displaced_atom_of_the_slab": "Pt, by 0.15 Å", "adatom's_Bader_charge_e": -0.03, "adatom's_Hirshfeld_moment_muB": 0.0, "change_in_the_work_function_eV": -0.22, "adatom's_rough_share_of_the_motion_along_the_path": 0.99, "atoms_around_the_adatom_A": "Au 0.00 0.00 0.00; Pt -1.51 1.08 -1.77; Pt 1.51 1.08 -1.77; Pt 1.39 -1.14 -3.37; Pt -1.39 -1.14 -3.37; Pt 0.00 3.37 -2.15"}, "saddle of the descent by exchange": {"energy_over_the_terrace_site_eV": 0.463, "nearest_neighbours_A": "1 Pt at 2.54, 1 Pt at 2.59, 1 Pt at 2.73, 1 Pt at 3.01", "distance_beyond_the_edge's_row_A": -0.44, "height_over_the_edge's_row_A": 1.59, "most_displaced_atom_of_the_slab": "Pt, by 1.24 Å, with its neighbours 1 Pt at 2.50, 1 Pt at 2.53, 1 Au at 2.54, 1 Pt at 2.66, 1 Pt at 2.87 Å", "adatom's_Bader_charge_e": -0.05, "adatom's_Hirshfeld_moment_muB": 0.0, "change_in_the_work_function_eV": -0.18, "adatom's_rough_share_of_the_motion_along_the_path": 0.31, "atoms_around_the_adatom_A": "Au 0.00 0.00 0.00; Pt -1.35 -1.70 -1.30; Pt 0.85 1.58 -1.87; Pt 2.22 -0.73 -1.41; Pt -1.98 1.42 -1.77; Pt 0.72 -0.72 -3.60; Pt -3.65 -0.74 -1.39"}, "site at the step's foot": {"energy_over_the_terrace_site_eV": -0.856, "nearest_neighbours_A": "2 Pt at 2.69, 2 Pt at 2.74, 1 Pt at 2.82", "distance_beyond_the_edge's_row_A": 2.38, "height_over_the_edge's_row_A": 0.09, "most_displaced_atom_of_the_slab": "Pt, by 0.17 Å", "adatom's_Bader_charge_e": -0.01, "adatom's_Hirshfeld_moment_muB": 0.0, "change_in_the_work_function_eV": -0.1, "atoms_around_the_adatom_A": "Au 0.00 0.00 0.00; Pt -1.47 0.03 -2.25; Pt 1.47 0.03 -2.25; Pt -1.41 2.29 -0.51; Pt 1.41 2.29 -0.51; Pt 0.00 -2.26 -1.68; Pt 0.00 2.38 -2.81; Pt -2.79 -2.29 -1.76; Pt 2.79 -2.29 -1.76"}, "saddle along the step's foot": {"energy_over_the_terrace_site_eV": -0.295, "nearest_neighbours_A": "1 Pt at 2.56, 1 Pt at 2.75, 1 Pt at 2.88, 1 Pt at 2.92", "distance_beyond_the_edge's_row_A": 2.88, "height_over_the_edge's_row_A": 0.12, "most_displaced_atom_of_the_slab": "Pt, by 0.28 Å", "adatom's_Bader_charge_e": 0.01, "adatom's_Hirshfeld_moment_muB": 0.0, "change_in_the_work_function_eV": -0.14, "adatom's_rough_share_of_the_motion_along_the_path": 0.95, "atoms_around_the_adatom_A": "Au 0.00 0.00 0.00; Pt 0.05 0.51 -2.51; Pt 0.05 2.68 -0.62; Pt -1.34 -1.80 -1.80; Pt 1.43 -1.80 -1.80; Pt -2.75 0.49 -2.23; Pt 2.85 0.49 -2.24; Pt -2.72 2.72 -0.67; Pt 2.82 2.72 -0.67"}}, "clean_surface": {"work_function_eV": {"PBEsol": 5.7, "r²SCAN+rVV10": 5.69, "RPBE": 5.43}, "largest_Hirshfeld_moment_of_an_atom_muB": {"PBEsol": 0.0, "r²SCAN+rVV10": 0.25, "RPBE": 0.0}}, "free_atom": {"moment_muB": {"PBEsol": 1.0, "r²SCAN+rVV10": 1.0, "RPBE": 1.0}}, "notes_on_the_results": {"doubts": ["The clean slab is magnetic in r²SCAN+rVV10 (up to 0.25 μB on an atom), but not in PBEsol and RPBE. That magnetism may be an error of the functional, which its values then carry."]}, "run_times": ["r²SCAN+rVV10 relaxation of a bulk metal in the DFT code (1 atoms): 10 s on 8 vCPUs (AMD EPYC).", "r²SCAN+rVV10 relaxation of a clean slab (80 atoms): 2,640 s on 16 vCPUs (AMD EPYC).", "PBEsol relaxation of a bulk metal in the DFT code (1 atoms): 7 s on 8 vCPUs (AMD EPYC).", "PBEsol relaxation of a clean slab, 2 runs (80 atoms): 131 to 319 s each on 16 vCPUs (AMD EPYC).", "search for sites and paths on the learned potential PET-MAD-S v1.6.0 (81 atoms): 282 s on 8 vCPUs (AMD EPYC).", "PBEsol single points that steer the search in the DFT code, 4 runs (81 atoms): 139 to 244 s each on 16 vCPUs (AMD EPYC, AMD EPYC 9755, Intel Xeon).", "search for sites and paths on the learned potential PET-OMAD-S v1.0.0, corrected to the DFT points so far, 2 runs (81 atoms): 204 to 304 s each on 8 vCPUs (AMD EPYC, Intel Xeon).", "PBEsol points that settle a minimum, and its search for lower states, in the DFT code, 3 runs (81 atoms): 370 to 549 s each on 16 vCPUs (AMD EPYC).", "PBEsol points that settle a saddle, and its search for lower states, in the DFT code, 4 runs (81 atoms): 450 to 805 s each on 16 vCPUs (Intel Xeon).", "PBEsol single point of a clean slab, with the search for lower states, in the DFT code (80 atoms): 296 s on 16 vCPUs (AMD EPYC).", "PBEsol states of a free atom in the DFT code (1 atoms): 10 s on 8 vCPUs (AMD EPYC).", "PBEsol single points for the adatom's vibrations in the DFT code, 6 runs (81 atoms): 244 to 615 s each on 16 vCPUs (AMD EPYC, Intel Xeon).", "r²SCAN+rVV10 single point of a clean slab, with the search for lower states, in the DFT code (80 atoms): 978 s on 16 vCPUs (AMD EPYC).", "r²SCAN+rVV10 states of a free atom in the DFT code (1 atoms): 41 s on 8 vCPUs (AMD EPYC).", "r²SCAN+rVV10 points that settle a minimum, and its search for lower states, in the DFT code, 3 runs (81 atoms): 1,223 to 2,251 s each on 16 vCPUs (AMD EPYC, Intel Xeon).", "r²SCAN+rVV10 points that settle a saddle, and its search for lower states, in the DFT code, 4 runs (81 atoms): 1,584 to 3,464 s each on 16 vCPUs (Intel Xeon).", "RPBE relaxation of a bulk metal in the DFT code (1 atoms): 8 s on 8 vCPUs (AMD EPYC).", "RPBE relaxation of a clean slab, 2 runs (80 atoms): 104 to 449 s each on 16 vCPUs (AMD EPYC).", "RPBE single point of a clean slab, with the search for lower states, in the DFT code (80 atoms): 444 s on 16 vCPUs (AMD EPYC).", "RPBE states of a free atom in the DFT code (1 atoms): 9 s on 8 vCPUs (AMD EPYC).", "RPBE points that settle a minimum, and its search for lower states, in the DFT code, 3 runs (81 atoms): 466 to 517 s each on 16 vCPUs (AMD EPYC, Intel Xeon).", "RPBE points that settle a saddle, and its search for lower states, in the DFT code, 4 runs (81 atoms): 641 to 1,414 s each on 16 vCPUs (AMD EPYC, Intel Xeon)."]}